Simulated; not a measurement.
{"formula": "Rh2IrAl3", "space_group": "P4/mmm", "property": "relaxed structure and formation energy", "method": {"name": "r²SCAN", "program": "our DFT code", "known_error": "On alloys and other crystals with few anions or none in our tests, it missed measured formation enthalpies by 0.05 eV per atom and volumes by 1.5% on average. Its competing phases and elements may have used any of our builds. Put on one zero, their energies agreed within 0.13 meV per atom in nine of ten, but about one magnetic run in fifty ended in another state."}, "notes": ["A learned potential took the relaxation's first steps, and DFT finished it. No distortion of lower symmetry was looked for, except any that an order of spins or orbitals brings, so the crystal may be unstable against one.", "The values with spin–orbit coupling rest on a further run, with no atom moved. All the others leave it out. In our tests on six compounds, our DFT code and VASP differed by 0.01 eV per atom on average in the coupling's effect on the formation energy.", "The hull is built from a list of measured and predicted phases of these elements, in the same method. Most of those were relaxed by a learned potential and then loosely by DFT, which in a few left the potential's cell as it was.", "In our tests the cohesive energies of 22 transition metals missed by 0.4 eV per atom on average, and a compound carries its elements' errors in proportion.", "The states at the Fermi level are averaged over about 0.1 eV.", "A label such as Al1 counts that element's sites, in the structure's order.", "The formation energy is relative to fcc Rh, fcc Ir and fcc Al.", "Our list of phases has no other structure of this formula, so none was compared."], "values": {"formation_energy_eV_per_atom": -1.126, "energy_above_hull_meV_per_atom": 1, "cohesive_energy_eV_per_atom": 5.92, "band_gap_eV": 0.0, "states_at_fermi_level_per_eV_per_atom": 0.21, "unenhanced_sommerfeld_coefficient_mJ_per_K2_per_mol_of_atoms": 0.49, "density_g_per_cm3": 9.99, "volume_Å3_per_atom": 13.27, "magnetic_order": "none", "formation_energy_with_spin_orbit_eV_per_atom": -1.114, "band_gap_with_spin_orbit_eV": 0.0, "states_at_fermi_level_with_spin_orbit_per_eV_per_atom": 0.21, "dimensions_of_bonding": 3, "is_polar": false, "nearest_neighbours_Å": {"Rh–Al": 2.58, "Ir–Al": 2.59}, "neighbours": {"Rh": "8 Al at 2.58 Å, 5 Rh (1 at 2.97 and 4 at 2.98 Å) and 1 Ir at 2.99 Å", "Ir": "8 Al at 2.59 Å, 4 Ir at 2.98 Å and 2 Rh at 2.99 Å", "Al1": "8 Rh at 2.58 Å and 6 Al (2 at 2.97 and 4 at 2.98 Å)", "Al2": "4 Rh at 2.58 Å, 4 Ir at 2.59 Å and 6 Al (1 at 2.97, 4 at 2.98 and 1 at 3.03 Å)"}, "lowest_mixture_of_other_formulas": [{"formula": "RhIrAl2", "space_group": "Fm-3m", "share_of_atoms": 0.667, "formation_energy_eV_per_atom": -1.107, "structure_is_from": "the Materials Project"}, {"formula": "RhAl", "space_group": "Pm-3m", "share_of_atoms": 0.333, "formation_energy_eV_per_atom": -1.167, "structure_is_from": "the Materials Project"}], "energy_above_that_mixture_meV_per_atom": 1}, "structure": {"cell": {"a": 2.981, "c": 8.956}, "sites": [["Rh", "2g", 0, 0, 0.3341], ["Ir", "1a", 0, 0, 0], ["Al", "1d", 0.5, 0.5, 0.5], ["Al", "2h", 0.5, 0.5, 0.1689]], "relaxed_in": "r²SCAN", "before_relaxation": {"source": "a calculated one from the Alexandria database", "space_group": "P4/mmm", "cell": {"a": 3.007, "c": 9.024}, "sites": [["Rh", "2g", 0, 0, 0.334], ["Ir", "1a", 0, 0, 0], ["Al", "1d", 0.5, 0.5, 0.5], ["Al", "2h", 0.5, 0.5, 0.169]]}}, "notes_on_the_results": {"notes": ["The relaxed crystal is itself among the listed phases, one from Alexandria.", "No lower state came from starting with parallel spins.", "Its electrons could fill whole bands, but these overlap the next by at least 1.66 eV."]}, "run_times": {"relaxation_and_ground_state": ["The learned potential PET-MAD, first guess at the structure, which DFT may not use (6 atoms): 13 s on 4 vCPUs (AMD EPYC).", "Our DFT code, r²SCAN single point, 5 runs (6 atoms): from 6 s (392 k-points, light settings) to 10 s (1,152 k-points) on 4 vCPUs (AMD EPYC), summing to 42 s.", "Our DFT code, r²SCAN relaxation (6 atoms, 486 k-points, 5 steps): 10 s on 4 vCPUs (AMD EPYC).", "Our DFT code, r²SCAN relaxation (6 atoms, 1,152 k-points, 4 steps): 7 s on 16 vCPUs (AMD EPYC).", "Our DFT code, r²SCAN single point with band energies (6 atoms, 588 k-points, bands at 247 k-points): 11 s on 4 vCPUs (AMD EPYC).", "Our DFT code, r²SCAN single point with density of states (6 atoms, 288 k-points, 2,304-point k-mesh for the density of states): 13 s on 4 vCPUs (AMD EPYC).", "Our DFT code, r²SCAN+SOC single point with density of states (6 atoms, 288 k-points, 2,304-point k-mesh for the density of states): 14 s on 16 vCPUs (AMD EPYC).", "Together these used 12 vCPU-minutes."]}}